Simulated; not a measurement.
{"formula": "La2SiC", "space_group": "P1", "property": "electric field gradients and quadrupole couplings", "method": {"name": "r²SCAN", "program": "dft", "known_error": "In our tests on 74 crystals, 83 quadrupole couplings of various elements lay typically 10% from the measured ones, and within 25% four times in five, though small ones can be far off."}, "notes": ["The gradients are for atoms at rest. Vzz is the tensor's principal value of largest size. A coupling is the size of eQVzz/h, for the isotope's tabulated quadrupole moment Q (Stone, IAEA, INDC(NDS)-0833, 2021). A site's number counts its element's sites in the structure's order."], "caution": "Some of these results are doubtful; see the notes after them.", "structure": {"cell": {"a": 9.12, "b": 9.127, "c": 9.253, "alpha": 90.47, "beta": 90.35, "gamma": 90.1}, "sites": [["La", "1a", 0, 0, 0], ["La", "1a", 0.013, 0.4146, 0.8871], ["La", "1a", 0.1205, 0.0306, 0.3666], ["La", "1a", 0.1382, 0.3932, 0.4891], ["La", "1a", 0.2554, 0.7615, 0.7617], ["La", "1a", 0.2599, 0.6599, 0.1295], ["La", "1a", 0.3616, 0.2946, 0.13], ["La", "1a", 0.3891, 0.1668, 0.761], ["La", "1a", 0.5054, 0.5321, 0.5095], ["La", "1a", 0.5275, 0.9012, 0.3719], ["La", "1a", 0.6275, 0.5388, 0.8807], ["La", "1a", 0.6329, 0.9074, 1.0034], ["La", "1a", 0.7598, 0.1457, 0.623], ["La", "1a", 0.7759, 0.2711, 0.2554], ["La", "1a", 0.8961, 0.7763, 0.646], ["La", "1a", 0.8964, 0.6625, 0.2308], ["Si", "1a", 0.0781, 0.0884, 0.6959], ["Si", "1a", 0.1937, 0.7149, 0.4393], ["Si", "1a", 0.3232, 0.9733, 0.0674], ["Si", "1a", 0.4518, 0.2129, 0.4375], ["Si", "1a", 0.5709, 0.8414, 0.6918], ["Si", "1a", 0.5749, 0.596, 0.1984], ["Si", "1a", 0.6996, 0.2249, 0.9408], ["Si", "1a", 0.8286, 0.4675, 0.5647], ["C", "1a", 0.0226, 0.7124, 0.9251], ["C", "1a", 0.0523, 0.4094, 0.1774], ["C", "1a", 0.0725, 0.2722, 0.2194], ["C", "1a", 0.3273, 0.4694, 0.7452], ["C", "1a", 0.3188, 0.451, 0.8852], ["C", "1a", 0.8159, 0.9814, 0.3806], ["C", "1a", 0.8338, 0.9591, 0.2407], ["C", "1a", 0.878, 0.6874, 0.936]], "relaxed_in": "r²SCAN", "starting_structure": "a guess, made by putting other elements into another crystal's structure, and relaxing or resizing it with learned potentials"}, "values": {"sites": {"La1": {"Vzz_1e21_V_per_m2": 15.2, "asymmetry": 0.58, "Vzz_axis": "at 53° to its shortest bond (to C)", "isotope": "139La", "quadrupole_coupling_size_MHz": 75.9, "highest_NQR_line_MHz": 15.7}, "La2": {"Vzz_1e21_V_per_m2": -7.74, "asymmetry": 0.84, "Vzz_axis": "at 55° to its shortest bond (to C)", "isotope": "139La", "quadrupole_coupling_size_MHz": 38.6, "highest_NQR_line_MHz": 7.64}, "La3": {"Vzz_1e21_V_per_m2": -10.9, "asymmetry": 0.98, "isotope": "139La", "quadrupole_coupling_size_MHz": 54.4, "highest_NQR_line_MHz": 10.4}, "La4": {"Vzz_1e21_V_per_m2": -5.23, "asymmetry": 0.19, "Vzz_axis": "at 85° to its shortest bond (to C)", "isotope": "139La", "quadrupole_coupling_size_MHz": 26.0, "highest_NQR_line_MHz": 5.56}, "La5": {"Vzz_1e21_V_per_m2": 14.3, "asymmetry": 0.78, "Vzz_axis": "at 87° to its shortest bond (to C)", "isotope": "139La", "quadrupole_coupling_size_MHz": 71.4, "highest_NQR_line_MHz": 14.3}, "La6": {"Vzz_1e21_V_per_m2": -8.71, "asymmetry": 0.13, "Vzz_axis": "at 38° to its shortest bond (to C)", "isotope": "139La", "quadrupole_coupling_size_MHz": 43.4, "highest_NQR_line_MHz": 9.29}, "La7": {"Vzz_1e21_V_per_m2": 13.8, "asymmetry": 0.8, "Vzz_axis": "at 90° to its shortest bond (to C)", "isotope": "139La", "quadrupole_coupling_size_MHz": 68.7, "highest_NQR_line_MHz": 13.7}, "La8": {"Vzz_1e21_V_per_m2": 5.18, "asymmetry": 0.79, "Vzz_axis": "at 66° to its shortest bond (to C)", "isotope": "139La", "quadrupole_coupling_size_MHz": 25.8, "highest_NQR_line_MHz": 5.16}, "La9": {"Vzz_1e21_V_per_m2": -6.38, "asymmetry": 0.75, "Vzz_axis": "at 38° to its shortest bond (to C)", "isotope": "139La", "quadrupole_coupling_size_MHz": 31.8, "highest_NQR_line_MHz": 6.4}, "La10": {"Vzz_1e21_V_per_m2": 9.71, "asymmetry": 0.81, "Vzz_axis": "at 63° to its shortest bond (to C)", "isotope": "139La", "quadrupole_coupling_size_MHz": 48.4, "highest_NQR_line_MHz": 9.63}, "La11": {"Vzz_1e21_V_per_m2": -9.74, "asymmetry": 0.54, "Vzz_axis": "at 34° to its shortest bond (to C)", "isotope": "139La", "quadrupole_coupling_size_MHz": 48.5, "highest_NQR_line_MHz": 10.1}, "La12": {"Vzz_1e21_V_per_m2": -7.9, "asymmetry": 0.82, "Vzz_axis": "at 49° to its shortest bond (to C)", "isotope": "139La", "quadrupole_coupling_size_MHz": 39.4, "highest_NQR_line_MHz": 7.82}, "La13": {"Vzz_1e21_V_per_m2": -7.21, "asymmetry": 0.5, "Vzz_axis": "at 20° to its shortest bond (to C)", "isotope": "139La", "quadrupole_coupling_size_MHz": 35.9, "highest_NQR_line_MHz": 7.49}, "La14": {"Vzz_1e21_V_per_m2": -4.0, "asymmetry": 0.8, "Vzz_axis": "at 36° to its shortest bond (to C)", "isotope": "139La", "quadrupole_coupling_size_MHz": 19.9, "highest_NQR_line_MHz": 3.98}, "La15": {"Vzz_1e21_V_per_m2": -7.99, "asymmetry": 0.96, "Vzz_axis": "at 55° to its shortest bond (to C)", "isotope": "139La", "quadrupole_coupling_size_MHz": 39.8, "highest_NQR_line_MHz": 7.69}, "La16": {"Vzz_1e21_V_per_m2": 10.6, "asymmetry": 0.86, "Vzz_axis": "at 55° to its shortest bond (to C)", "isotope": "139La", "quadrupole_coupling_size_MHz": 52.9, "highest_NQR_line_MHz": 10.4}, "Si1": {"Vzz_1e21_V_per_m2": 1.48, "asymmetry": 0.73}, "Si2": {"Vzz_1e21_V_per_m2": 1.36, "asymmetry": 0.55}, "Si3": {"Vzz_1e21_V_per_m2": 2.03, "asymmetry": 0.2}, "Si4": {"Vzz_1e21_V_per_m2": 1.4, "asymmetry": 0.44}, "Si5": {"Vzz_1e21_V_per_m2": 0.92, "asymmetry": 0.6}, "Si6": {"Vzz_1e21_V_per_m2": 1.5, "asymmetry": 0.52}, "Si7": {"Vzz_1e21_V_per_m2": 1.81, "asymmetry": 0.16}, "Si8": {"Vzz_1e21_V_per_m2": 2.59, "asymmetry": 0.13}, "C1": {"Vzz_1e21_V_per_m2": -4.16, "asymmetry": 0.3}, "C2": {"Vzz_1e21_V_per_m2": -4.72, "asymmetry": 0.11}, "C3": {"Vzz_1e21_V_per_m2": -4.58, "asymmetry": 0.32}, "C4": {"Vzz_1e21_V_per_m2": -5.03, "asymmetry": 0.17}, "C5": {"Vzz_1e21_V_per_m2": -5.15, "asymmetry": 0.03}, "C6": {"Vzz_1e21_V_per_m2": -4.81, "asymmetry": 0.1}, "C7": {"Vzz_1e21_V_per_m2": -4.79, "asymmetry": 0.07}, "C8": {"Vzz_1e21_V_per_m2": -4.32, "asymmetry": 0.13}}}, "ground_state": {"method": "r²SCAN", "program": "dft", "energy_above_hull_meV_per_atom": 23, "magnetic_order": "none"}, "notes_on_the_results": {"notes": ["At Si1, Si2, Si3, Si4, Si5, Si6, Si7, Si8, C1, C2, C3, C4, C5, C6, C7 and C8, a coarser mesh of k-points may change the gradient by up to a quarter, or by 0.04 × 10²¹ V/m² where it is small.", "Where the asymmetry is near 1, Vzz's sign and axis say little.", "The remaining notes are on the crystal's structure and ground state.", "The crystal's relaxation moved far from the starting structure."]}, "run_times": {"this_property": ["r²SCAN single point with electric field gradients, 2 runs (32 atoms): 75 s (90 k-points) and 3.2 min (128 k-points) on 16 vCPUs (Intel Xeon)."]}}